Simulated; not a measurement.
{"formula": "RbLi2PuCl6", "space_group": "R-3", "property": "magnetic ground state among collinear orders", "method": {"name": "r²SCAN+rVV10", "program": "dft", "known_error": "On compounds of Ce, Yb and the actinides in our tests, it told rightly whether a magnet has a net moment or is an antiferromagnet in 29 of 41, and gave moments to 30 of 43 that have no magnetic order."}, "notes": ["The moments are spins alone, and a site's is that within a sphere whose radius is about 0.4 of its atom's shortest bond.", "The values with spin–orbit coupling rest on a further run, with no atom moved and the spins started along c. All the others leave it out. A small change in an actinide's spin doesn't show that the coupling matters little.", "A partly filled 5f shell has several states in r²SCAN, and a calculation can end in one that is up to 0.1 eV per atom above the lowest, with another gap and another ranking of the magnetic orders.", "The moments on plutonium are the spins alone, without the orbital moment, which opposes the spin and is usually as large or larger. The real moments on plutonium, and their order, may be quite different, or they may vanish. With five 5f electrons plutonium's real moment is about 1 μB at most, and with six it is zero, so a larger spin here doesn't mean a larger real moment.", "r²SCAN puts the filled 5f levels of plutonium too high and the empty ones too low, so the real gap may be much wider than r²SCAN's, as it was by 1.5 to 2 eV in our tests of three dioxides.", "With spin–orbit coupling a gap in r²SCAN+rVV10 is usually too narrow, so it needn't be nearer the real one than the gap without."], "caution": "Some of these results are doubtful; see the notes after them.", "values": {"magnetic_order": "ferromagnetic", "kind_of_order_is_decided_in_this_method": false, "net_moment_μB_per_formula_unit": 5.0, "magnetisation_T": 0.2, "site_moments_μB": {"Pu": 4.7}, "with_spin_orbit": {"sizes_of_spin_moments_μB": {"Pu": 4.54}, "net_spin_moment_μB_per_formula_unit": 4.86}, "without_it_on_the_same_k_points": {"sizes_of_spin_moments_μB": {"Pu": 4.7}, "net_spin_moment_μB_per_formula_unit": 5.0}, "list_of_orders_from_another_structure_or_filling": [{"order": "spins opposed in all of the Pu–Pu pairs at 6.60 Å and all at 8.64 Å", "energy_meV_per_magnetic_atom": -1.0}, {"order": "spins opposed in all of the Pu–Pu pairs at 6.60 Å and none at 8.64 Å", "energy_meV_per_magnetic_atom": -0.3}, {"order": "parallel spins", "energy_meV_per_magnetic_atom": 0}, {"order": "spins opposed in half of the Pu–Pu pairs at 6.60 Å and none at 8.64 Å", "energy_meV_per_magnetic_atom": 0.0}]}, "structure": {"cell": {"a": 6.62, "c": 23.275}, "sites": [["Rb", "3a", 0, 0, 0], ["Li", "6c", 0, 0, 0.1714], ["Pu", "3b", 0, 0, 0.5], ["Cl", "18f", -0.0009, 0.348, 0.5618]], "relaxed_in": "r²SCAN+rVV10", "starting_structure": "a calculated one from the Alexandria database"}, "ground_state": {"method": "r²SCAN+rVV10", "program": "dft", "energy_above_hull_meV_per_atom": 60}, "notes_on_the_results": {"notes": ["By their coarse meshes of k-points, the list's energies can be several meV off.", "The runs in the list of orders had another structure, spin state or filling of the orbitals than the ground state, so their energies don't measure the coupling of its spins.", "The magnetic order is undecided, since the lowest states are too close to rank with confidence. One of them has opposed spins and no net moment, and the values are for another.", "This is the lowest state found from 12 collinear starts. The list's distances and energies, per Pu, are from rougher runs with fewer k-points, on one structure close to the final one. With the two compared states relaxed and with the full k-points, the best other state lies within 0.1 meV per Pu of it. The list leaves out further states, from +1.6 up.", "Parallel spins gain 287 meV per Pu on leaving the crystal's symmetry, under which the electrons share a degenerate level's orbitals equally. That comes from filling some of those orbitals rather than others, together with the distortion, and mostly from the filling if the atoms hardly move.", "Spin–orbit coupling, which the search of orders leaves out, splits an f shell's levels by itself, so the real crystal may gain nothing by distorting.", "A distortion to a lower symmetry strains the crystal by up to 0.5% and shifts atoms by up to 0.01 Å, which is averaged out in the structure that is given."]}}